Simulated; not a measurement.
{"material": "amorphous Ga₀.₆Al₀.₄O₁.₅ on 4H-SiC", "family": "amorphous insulators on GaN and silicon carbide", "design": {"channel": "4H-SiC", "host": "Ga", "guest": "Al", "share": 0.4, "nitrogen": 0}, "what": "one periodic stack of amorphous Ga₀.₆Al₀.₄O₁.₅ and 4H-SiC(0001), with two interfaces", "formula": "Al18Ga28C120H24O81Si120", "method": "Quenched from the melt with the learned potential PET-MAD, and partly relaxed in r²SCAN with the channel's inner planes held. The barriers use this stack's line-up, HSE06 edges for the channel, and dielectric-dependent PBE0 edges for the vibrating glass. The channel is two mirrored halves, whose backs are capped with hydrogen and face each other across a gap.", "check_against_measurements": {"summary": "Barriers for holes were compared with 18 photoemission values from three groups, mostly of simple oxides on GaN. A change of insulator within one group's values was 0.63 eV off, against 1.03 eV for predicting no change, but among the metal oxides alone it was hardly better than predicting no change. Barriers for electrons failed the same check (1.6 eV off, no better than no change), and oxynitrides, the interface's own dipole and the other properties are unchecked.", "properties": {"barrier for holes": {"bar": "missed, with an error in a change of 0.63 eV, where 0.5 was allowed and predicting no change gives 1.03", "least_change_taken_as_resolved": "0.65 eV"}}, "failed": {"barrier for electrons": "an error in a change of 1.63 eV, against a bar of 0.50 and 1.60 for predicting no change"}}, "known_limit": "Against 12 measured cases on GaN and SiC, ten of this method's conduction edges were within about 0.8 eV, as often high as low. MgO's was about 3 eV too low, and that of an oxide of Al and Ti 1.5 eV too high. So a change in the barrier for electrons between insulators was no better than predicting none.", "caveats": ["By our own rule, a cell is partly crystallised if its cations' strongest Bragg peak is over half a perfect crystal's. Glassy ones have 0.15 to 0.4 of it, and some lie between.", "The hybrid's gaps of these glasses can miss those of real films by about 2 eV either way. Silica's is 9.9 eV against a measured 8.9 (Afanas'ev and Stesmans, 2000), and MgO's barriers on GaN are 2.3 eV for holes and 0.1 for electrons, against a measured 1.2 and 2.8 (Supardan and colleagues, 2019)."], "quench_ps": 13.8, "partly_crystallised": false, "strongest_bragg_peak_of_the_cations": 0.333, "barriers_ev": {"electrons": -0.432, "holes": 2.679}, "r2scan_gap_at_one_k_point_ev": 2.467, "largest_force_left_ev_angstrom": 0.079, "structure_from_learned_potential": {"lattice_angstrom": [[9.228, 5.328, 0.0], [-9.228, 5.328, 0.0], [0.0, 0.0, 44.69]], "sites_fractional": [["Si", 0.0013, 0.5024, 0.6136], ["Si", 0.1664, 0.8357, 0.6137], ["Si", 0.0009, 0.0019, 0.6121], ["Si", 0.1651, 0.3343, 0.6145], ["Si", 0.3332, 0.6713, 0.6144], ["Si", 0.3344, 0.1718, 0.6138], ["Si", 0.5047, 0.5052, 0.6137], ["Si", 0.6704, 0.8363, 0.6132], ["Si", 0.5011, 0.0032, 0.612], ["Si", 0.669, 0.3373, 0.6131], ["Si", 0.8372, 0.6718, 0.6129], ["Si", 0.8348, 0.1676, 0.6136], ["C", 0.1666, 0.6693, 0.5995], ["C", 0.332, 0.003, 0.5995], ["C", 0.1675, 0.17, 0.5994], ["C", 0.3342, 0.5021, 0.6009], ["C", 0.5021, 0.8347, 0.5994], ["C", 0.5015, 0.3363, 0.5994], ["C", 0.6697, 0.6698, 0.599], ["C", 0.8347, 0.0025, 0.5986], ["C", 0.6699, 0.1709, 0.5991], ["C", 0.8359, 0.504, 0.5994], ["C", 0.0017, 0.8361, 0.5986], ["C", 0.0009, 0.3361, 0.5997], ["Si", 0.1666, 0.6671, 0.5572], ["Si", 0.3325, 0.0004, 0.5572], ["Si", 0.1669, 0.1675, 0.5571], ["Si", 0.3333, 0.5002, 0.5577], ["Si", 0.5002, 0.8331, 0.5572], ["Si", 0.5, 0.3336, 0.5571], ["Si", 0.6671, 0.6671, 0.5569], ["Si", 0.8333, 0.0003, 0.5567], ["Si", 0.6675, 0.1676, 0.557], ["Si", 0.8339, 0.5007, 0.557], ["Si", 0.0002, 0.8336, 0.5567], ["Si", 0.0002, 0.3338, 0.5573], ["C", 0.1667, 0.5, 0.5429], ["C", 0.3333, 0.8333, 0.5429], ["C", 0.1667, 1.0, 0.5429], ["C", 0.3333, 0.3333, 0.5429], ["C", 0.5, 0.6667, 0.5429], ["C", 0.5, 0.1667, 0.5429], ["C", 0.6667, 0.5, 0.5429], ["C", 0.8333, 0.8333, 0.5429], ["C", 0.6667, 1.0, 0.5429], ["C", 0.8333, 0.3333, 0.5429], ["C", 0.0, 0.6667, 0.5429], ["C", 0.0, 0.1667, 0.5429], ["Si", 0.1667, 0.5, 0.5005], ["Si", 0.3333, 0.8333, 0.5005], ["Si", 0.1667, 1.0, 0.5005], ["Si", 0.3333, 0.3333, 0.5005], ["Si", 0.5, 0.6667, 0.5005], ["Si", 0.5, 0.1667, 0.5005], ["Si", 0.6667, 0.5, 0.5005], ["Si", 0.8333, 0.8333, 0.5005], ["Si", 0.6667, 1.0, 0.5005], ["Si", 0.8333, 0.3333, 0.5005], ["Si", 0.0, 0.6667, 0.5005], ["Si", 0.0, 0.1667, 0.5005], ["C", 0.1667, 0.6667, 0.4864], ["C", 0.3333, 0.0, 0.4864], ["C", 0.1667, 0.1667, 0.4864], ["C", 0.3333, 0.5, 0.4864], ["C", 0.5, 0.8333, 0.4864], ["C", 0.5, 0.3333, 0.4864], ["C", 0.6667, 0.6667, 0.4864], ["C", 0.8333, 0.0, 0.4864], ["C", 0.6667, 0.1667, 0.4864], ["C", 0.8333, 0.5, 0.4864], ["C", 0.0, 0.8333, 0.4864], ["C", 0.0, 0.3333, 0.4864], ["Si", 0.1667, 0.6667, 0.4442], ["Si", 0.3333, 0.0, 0.4442], ["Si", 0.1667, 0.1667, 0.4442], ["Si", 0.3333, 0.5, 0.4442], ["Si", 0.5, 0.8333, 0.4442], ["Si", 0.5, 0.3333, 0.4442], ["Si", 0.6667, 0.6667, 0.4442], ["Si", 0.8333, 0.0, 0.4442], ["Si", 0.6667, 0.1667, 0.4442], ["Si", 0.8333, 0.5, 0.4442], ["Si", 0.0, 0.8333, 0.4442], ["Si", 0.0, 0.3333, 0.4442], ["C", 1.0, 0.5, 0.4302], ["C", 0.1667, 0.8333, 0.4302], ["C", 0.0, 0.0, 0.4302], ["C", 0.1667, 0.3333, 0.4302], ["C", 0.3333, 0.6667, 0.4302], ["C", 0.3333, 0.1667, 0.4302], ["C", 0.5, 0.5, 0.4302], ["C", 0.6667, 0.8333, 0.4302], ["C", 0.5, 1.0, 0.4302], ["C", 0.6667, 0.3333, 0.4302], ["C", 0.8333, 0.6667, 0.4302], ["C", 0.8333, 0.1667, 0.4302], ["Si", 1.0, 0.5, 0.3878], ["Si", 0.1667, 0.8333, 0.3878], ["Si", 0.0, 0.0, 0.3878], ["Si", 0.1667, 0.3333, 0.3878], ["Si", 0.3333, 0.6667, 0.3878], ["Si", 0.3333, 0.1667, 0.3878], ["Si", 0.5, 0.5, 0.3878], ["Si", 0.6667, 0.8333, 0.3878], ["Si", 0.5, 1.0, 0.3878], ["Si", 0.6667, 0.3333, 0.3878], ["Si", 0.8333, 0.6667, 0.3878], ["Si", 0.8333, 0.1667, 0.3878], ["C", 0.1667, 0.6667, 0.3737], ["C", 0.3333, 0.0, 0.3737], ["C", 0.1667, 0.1667, 0.3737], ["C", 0.3333, 0.5, 0.3737], ["C", 0.5, 0.8333, 0.3737], ["C", 0.5, 0.3333, 0.3737], ["C", 0.6667, 0.6667, 0.3737], ["C", 0.8333, 0.0, 0.3737], ["C", 0.6667, 0.1667, 0.3737], ["C", 0.8333, 0.5, 0.3737], ["C", 0.0, 0.8333, 0.3737], ["C", 0.0, 0.3333, 0.3737], ["H", 0.1667, 0.6667, 0.3498], ["H", 0.3333, 0.0, 0.3498], ["H", 0.1667, 0.1667, 0.3498], ["H", 0.3333, 0.5, 0.3498], ["H", 0.5, 0.8333, 0.3498], ["H", 0.5, 0.3333, 0.3498], ["H", 0.6667, 0.6667, 0.3498], ["H", 0.8333, 0.0, 0.3498], ["H", 0.6667, 0.1667, 0.3498], ["H", 0.8333, 0.5, 0.3498], ["H", 0.0, 0.8333, 0.3498], ["H", 0.0, 0.3333, 0.3498], ["Si", 0.0003, 0.5019, 0.9999], ["Si", 0.1637, 0.8308, 0.9999], ["Si", 0.9974, 0.9988, 0.9999], ["Si", 0.167, 0.3346, 0.0009], ["Si", 0.3322, 0.6676, 0.0003], ["Si", 0.3347, 0.1659, 0.9982], ["Si", 0.4998, 0.5008, 0.9985], ["Si", 0.6627, 0.8314, 0.9997], ["Si", 0.5015, 0.9996, 0.9998], ["Si", 0.6693, 0.333, 0.0004], ["Si", 0.8336, 0.666, 0.0002], ["Si", 0.8316, 0.1636, 0.9987], ["C", 0.1662, 0.6667, 0.0145], ["C", 0.3326, 0.9983, 0.0129], ["C", 0.167, 0.1651, 0.0134], ["C", 0.3352, 0.5021, 0.0141], ["C", 0.4994, 0.8333, 0.0143], ["C", 0.5003, 0.3335, 0.0129], ["C", 0.6667, 0.6669, 0.0134], ["C", 0.8309, 0.9986, 0.0137], ["C", 0.6669, 0.1658, 0.0139], ["C", 0.833, 0.5004, 0.0144], ["C", 0.9993, 0.833, 0.014], ["C", 0.9967, 0.332, 0.0135], ["Si", 0.1667, 0.6667, 0.0564], ["Si", 0.3332, 0.9997, 0.0558], ["Si", 0.167, 0.1662, 0.0559], ["Si", 0.3341, 0.5007, 0.0562], ["Si", 0.4999, 0.8334, 0.0564], ["Si", 0.4998, 0.3334, 0.0557], ["Si", 0.6665, 0.6667, 0.056], ["Si", 0.8328, 0.9999, 0.0561], ["Si", 0.6669, 0.1665, 0.0562], ["Si", 0.8332, 0.5001, 0.0564], ["Si", 0.9999, 0.8333, 0.0563], ["Si", 0.9989, 0.3329, 0.0559], ["C", 0.1667, 0.5, 0.0703], ["C", 0.3333, 0.8333, 0.0703], ["C", 0.1667, 1.0, 0.0703], ["C", 0.3333, 0.3333, 0.0703], ["C", 0.5, 0.6667, 0.0703], ["C", 0.5, 0.1667, 0.0703], ["C", 0.6667, 0.5, 0.0703], ["C", 0.8333, 0.8333, 0.0703], ["C", 0.6667, 1.0, 0.0703], ["C", 0.8333, 0.3333, 0.0703], ["C", 0.0, 0.6667, 0.0703], ["C", 0.0, 0.1667, 0.0703], ["Si", 0.1667, 0.5, 0.1127], ["Si", 0.3333, 0.8333, 0.1127], ["Si", 0.1667, 1.0, 0.1127], ["Si", 0.3333, 0.3333, 0.1127], ["Si", 0.5, 0.6667, 0.1127], ["Si", 0.5, 0.1667, 0.1127], ["Si", 0.6667, 0.5, 0.1127], ["Si", 0.8333, 0.8333, 0.1127], ["Si", 0.6667, 1.0, 0.1127], ["Si", 0.8333, 0.3333, 0.1127], ["Si", 0.0, 0.6667, 0.1127], ["Si", 0.0, 0.1667, 0.1127], ["C", 0.1667, 0.6667, 0.1268], ["C", 0.3333, 0.0, 0.1268], ["C", 0.1667, 0.1667, 0.1268], ["C", 0.3333, 0.5, 0.1268], ["C", 0.5, 0.8333, 0.1268], ["C", 0.5, 0.3333, 0.1268], ["C", 0.6667, 0.6667, 0.1268], ["C", 0.8333, 0.0, 0.1268], ["C", 0.6667, 0.1667, 0.1268], ["C", 0.8333, 0.5, 0.1268], ["C", 0.0, 0.8333, 0.1268], ["C", 0.0, 0.3333, 0.1268], ["Si", 0.1667, 0.6667, 0.169], ["Si", 0.3333, 0.0, 0.169], ["Si", 0.1667, 0.1667, 0.169], ["Si", 0.3333, 0.5, 0.169], ["Si", 0.5, 0.8333, 0.169], ["Si", 0.5, 0.3333, 0.169], ["Si", 0.6667, 0.6667, 0.169], ["Si", 0.8333, 0.0, 0.169], ["Si", 0.6667, 0.1667, 0.169], ["Si", 0.8333, 0.5, 0.169], ["Si", 0.0, 0.8333, 0.169], ["Si", 0.0, 0.3333, 0.169], ["C", 1.0, 0.5, 0.183], ["C", 0.1667, 0.8333, 0.183], ["C", 0.0, 0.0, 0.183], ["C", 0.1667, 0.3333, 0.183], ["C", 0.3333, 0.6667, 0.183], ["C", 0.3333, 0.1667, 0.183], ["C", 0.5, 0.5, 0.183], ["C", 0.6667, 0.8333, 0.183], ["C", 0.5, 1.0, 0.183], ["C", 0.6667, 0.3333, 0.183], ["C", 0.8333, 0.6667, 0.183], ["C", 0.8333, 0.1667, 0.183], ["Si", 1.0, 0.5, 0.2254], ["Si", 0.1667, 0.8333, 0.2254], ["Si", 0.0, 0.0, 0.2254], ["Si", 0.1667, 0.3333, 0.2254], ["Si", 0.3333, 0.6667, 0.2254], ["Si", 0.3333, 0.1667, 0.2254], ["Si", 0.5, 0.5, 0.2254], ["Si", 0.6667, 0.8333, 0.2254], ["Si", 0.5, 1.0, 0.2254], ["Si", 0.6667, 0.3333, 0.2254], ["Si", 0.8333, 0.6667, 0.2254], ["Si", 0.8333, 0.1667, 0.2254], ["C", 0.1667, 0.6667, 0.2395], ["C", 0.3333, 0.0, 0.2395], ["C", 0.1667, 0.1667, 0.2395], ["C", 0.3333, 0.5, 0.2395], ["C", 0.5, 0.8333, 0.2395], ["C", 0.5, 0.3333, 0.2395], ["C", 0.6667, 0.6667, 0.2395], ["C", 0.8333, 0.0, 0.2395], ["C", 0.6667, 0.1667, 0.2395], ["C", 0.8333, 0.5, 0.2395], ["C", 0.0, 0.8333, 0.2395], ["C", 0.0, 0.3333, 0.2395], ["H", 0.1667, 0.6667, 0.2634], ["H", 0.3333, 0.0, 0.2634], ["H", 0.1667, 0.1667, 0.2634], ["H", 0.3333, 0.5, 0.2634], ["H", 0.5, 0.8333, 0.2634], ["H", 0.5, 0.3333, 0.2634], ["H", 0.6667, 0.6667, 0.2634], ["H", 0.8333, 0.0, 0.2634], ["H", 0.6667, 0.1667, 0.2634], ["H", 0.8333, 0.5, 0.2634], ["H", 0.0, 0.8333, 0.2634], ["H", 0.0, 0.3333, 0.2634], ["O", 0.0087, 0.429, 0.8573], ["O", 0.0105, 0.6877, 0.696], ["O", 0.5167, 0.186, 0.6972], ["O", 0.3222, 0.6772, 0.6503], ["Al", 0.0099, 0.8516, 0.6741], ["O", 0.538, 0.8556, 0.8598], ["O", 0.8748, 0.9415, 0.808], ["O", 0.4955, 0.8493, 0.75], ["Al", 0.7298, 0.9393, 0.786], ["O", 0.4964, 0.0088, 0.6471], ["O", 0.8921, 0.5218, 0.7598], ["O", 0.4093, 0.2809, 0.7559], ["O", 0.9762, 0.9839, 0.9635], ["O", 0.2558, 0.2873, 0.8008], ["Al", 0.8178, 0.4984, 0.9386], ["Ga", 0.1732, 0.5252, 0.7554], ["Ga", 0.4855, 0.1878, 0.7363], ["Ga", 0.1796, 0.1809, 0.6782], ["Ga", 0.5095, 0.346, 0.6748], ["Al", 0.8568, 0.0177, 0.9366], ["Ga", 0.9788, 0.9933, 0.7287], ["O", 0.3177, 0.7556, 0.8181], ["Al", 0.8256, 0.0069, 0.6734], ["O", 0.1781, 0.6997, 0.7501], ["Ga", 0.8467, 0.3444, 0.7407], ["O", 0.8436, 0.8555, 0.6944], ["O", 0.822, 0.8363, 0.921], ["O", 0.3429, 0.0138, 0.7529], ["Ga", 0.2032, 0.6999, 0.6772], ["O", 0.333, 0.4987, 0.7481], ["Ga", 0.8407, 0.2661, 0.8419], ["O", 0.0099, 0.1592, 0.9152], ["O", 0.8248, 0.6771, 0.8043], ["Al", 0.3925, 0.4142, 0.7741], ["O", 0.816, 0.1431, 0.9614], ["Ga", 0.2692, 0.1095, 0.7808], ["O", 0.3303, 0.6864, 0.9637], ["O", 0.1711, 0.3429, 0.9659], ["O", 0.8279, 0.1024, 0.8635], ["Al", 0.6546, 0.6531, 0.8184], ["O", 0.536, 0.6752, 0.7053], ["O", 0.0885, 0.1084, 0.7627], ["Al", 0.5045, 0.8473, 0.8209], ["O", 0.1899, 0.521, 0.7], ["O", 0.3484, 0.1647, 0.9617], ["Al", 0.168, 0.6683, 0.94], ["O", 0.6441, 0.8221, 0.9623], ["O", 0.1232, 0.0049, 0.6998], ["O", 0.16, 0.4731, 0.7957], ["O", 0.7762, 0.3504, 0.8124], ["O", 0.3469, 0.3494, 0.6958], ["O", 0.3213, 0.5335, 0.8503], ["Ga", 0.0741, 0.2619, 0.7835], ["Ga", 0.3739, 0.3955, 0.8361], ["O", 0.3007, 0.3068, 0.912], ["Ga", 0.9527, 0.0757, 0.8397], ["O", 0.5994, 0.7714, 0.8025], ["O", 0.1172, 0.1101, 0.8561], ["O", 0.8359, 0.6615, 0.9627], ["Al", 0.6489, 0.0255, 0.8767], ["Al", 0.1795, 0.5627, 0.83], ["O", 0.9364, 0.2039, 0.8127], ["O", 0.4296, 0.3023, 0.8608], ["O", 0.3434, 0.8574, 0.701], ["O", 0.5146, 0.0019, 0.9628], ["Al", 0.6201, 0.8501, 0.725], ["Ga", 0.4769, 0.3354, 0.9299], ["O", 0.1513, 0.8227, 0.9625], ["O", 0.6299, 0.1625, 0.8573], ["Al", 0.3438, 0.8575, 0.7408], ["O", 0.6806, 0.5097, 0.6948], ["Ga", 0.1518, 0.1256, 0.8958], ["O", 0.6907, 0.3335, 0.9636], ["Al", 0.489, 0.8312, 0.9383], ["Al", 0.6506, 0.6663, 0.935], ["O", 0.3307, 0.8326, 0.9215], ["Ga", 0.889, 0.5438, 0.8022], ["Ga", 0.9889, 0.8309, 0.9357], ["O", 0.6607, 0.2215, 0.7546], ["O", 0.9904, 0.156, 0.6961], ["Ga", 0.6176, 0.1843, 0.7952], ["O", 0.0107, 0.3347, 0.7503], ["O", 0.6592, 0.0135, 0.9163], ["O", 0.1534, 0.5132, 0.9155], ["O", 0.5153, 0.6971, 0.9148], ["O", 0.1406, 0.9323, 0.8017], ["O", 0.8428, 0.1585, 0.6502], ["O", 0.5061, 0.1732, 0.9188], ["Ga", 0.0167, 0.3425, 0.6802], ["O", 0.0576, 0.6451, 0.8244], ["O", 0.1488, 0.8267, 0.6508], ["Ga", 0.1608, 0.3499, 0.9269], ["O", 0.3079, 0.9629, 0.8586], ["O", 0.1479, 0.3196, 0.6515], ["O", 0.5257, 0.5162, 0.6503], ["O", 0.965, 0.8254, 0.7514], ["O", 0.5108, 0.5098, 0.9619], ["O", 0.6698, 0.9871, 0.6971], ["Ga", 0.5172, 0.0151, 0.6857], ["Ga", 0.4926, 0.6694, 0.8741], ["O", 0.6922, 0.84, 0.6498], ["O", 0.8151, 0.3475, 0.9161], ["Ga", 0.8341, 0.4982, 0.6757], ["O", 0.0011, 0.9952, 0.6491], ["O", 0.9891, 0.6392, 0.9168], ["O", 0.6236, 0.6364, 0.856], ["O", 0.6733, 0.3534, 0.6497], ["O", 0.0039, 0.5246, 0.9638], ["O", 0.6602, 0.5055, 0.921], ["Ga", 0.9835, 0.4724, 0.8959], ["Al", 0.959, 0.8555, 0.7901], ["O", 0.6312, 0.019, 0.8029], ["Ga", 0.2081, 0.8459, 0.8283], ["Ga", 0.4456, 0.1485, 0.8504], ["Ga", 0.3334, 0.0061, 0.9321], ["O", 0.8495, 0.6823, 0.6505], ["O", 0.3362, 0.1938, 0.6506], ["Ga", 0.6736, 0.6742, 0.677], ["Ga", 0.0029, 0.6887, 0.7372], ["Al", 0.6733, 0.1795, 0.9368], ["O", 0.7809, 0.9364, 0.7488], ["Al", 0.3573, 0.5146, 0.7074], ["O", 0.1556, 0.9748, 0.9152], ["O", 0.9956, 0.4975, 0.6514], ["O", 0.8722, 0.3717, 0.7002], ["O", 0.5139, 0.4915, 0.8034], ["O", 0.4397, 0.1478, 0.8071]]}, "structure_after_r2scan": {"lattice_angstrom": [[9.228, 5.328, 0.0], [-9.228, 5.328, 0.0], [0.0, 0.0, 44.69]], "sites_fractional": [["Si", 0.0002, 0.4996, 0.6135], ["Si", 0.1661, 0.8335, 0.6136], ["Si", 0.0004, 0.9997, 0.612], ["Si", 0.1649, 0.332, 0.6144], ["Si", 0.3319, 0.6686, 0.6145], ["Si", 0.334, 0.1694, 0.6136], ["Si", 0.5038, 0.5028, 0.6135], ["Si", 0.6695, 0.834, 0.613], ["Si", 0.5005, 0.001, 0.612], ["Si", 0.6679, 0.3346, 0.6129], ["Si", 0.8363, 0.6694, 0.6127], ["Si", 0.8345, 0.1656, 0.6136], ["C", 0.1657, 0.667, 0.5995], ["C", 0.3319, 0.001, 0.5995], ["C", 0.167, 0.1677, 0.5994], ["C", 0.3337, 0.5003, 0.601], ["C", 0.501, 0.8326, 0.5996], ["C", 0.5009, 0.3343, 0.5993], ["C", 0.6689, 0.6677, 0.599], ["C", 0.8342, 0.0006, 0.5987], ["C", 0.6693, 0.1686, 0.5993], ["C", 0.835, 0.5016, 0.5995], ["C", 0.0013, 0.8342, 0.5987], ["C", 0.0005, 0.334, 0.5997], ["Si", 0.1664, 0.6667, 0.5572], ["Si", 0.3324, 0.0001, 0.5571], ["Si", 0.1668, 0.167, 0.557], ["Si", 0.3332, 0.4999, 0.5577], ["Si", 0.5001, 0.8327, 0.5572], ["Si", 0.4999, 0.3332, 0.557], ["Si", 0.667, 0.6668, 0.5569], ["Si", 0.8332, 0.0001, 0.5567], ["Si", 0.6675, 0.1672, 0.557], ["Si", 0.8338, 0.5004, 0.557], ["Si", 0.0002, 0.8333, 0.5566], ["Si", 0.0001, 0.3335, 0.5572], ["C", 0.1667, 0.5, 0.5429], ["C", 0.3333, 0.8333, 0.5429], ["C", 0.1667, 1.0, 0.5429], ["C", 0.3333, 0.3333, 0.5429], ["C", 0.5, 0.6667, 0.5429], ["C", 0.5, 0.1667, 0.5429], ["C", 0.6667, 0.5, 0.5429], ["C", 0.8333, 0.8333, 0.5429], ["C", 0.6667, 1.0, 0.5429], ["C", 0.8333, 0.3333, 0.5429], ["C", 0.0, 0.6667, 0.5429], ["C", 0.0, 0.1667, 0.5429], ["Si", 0.1667, 0.5, 0.5005], ["Si", 0.3333, 0.8333, 0.5005], ["Si", 0.1667, 1.0, 0.5005], ["Si", 0.3333, 0.3333, 0.5005], ["Si", 0.5, 0.6667, 0.5005], ["Si", 0.5, 0.1667, 0.5005], ["Si", 0.6667, 0.5, 0.5005], ["Si", 0.8333, 0.8333, 0.5005], ["Si", 0.6667, 1.0, 0.5005], ["Si", 0.8333, 0.3333, 0.5005], ["Si", 0.0, 0.6667, 0.5005], ["Si", 0.0, 0.1667, 0.5005], ["C", 0.1667, 0.6667, 0.4864], ["C", 0.3333, 0.0, 0.4864], ["C", 0.1667, 0.1667, 0.4864], ["C", 0.3333, 0.5, 0.4864], ["C", 0.5, 0.8333, 0.4864], ["C", 0.5, 0.3333, 0.4864], ["C", 0.6667, 0.6667, 0.4864], ["C", 0.8333, 0.0, 0.4864], ["C", 0.6667, 0.1667, 0.4864], ["C", 0.8333, 0.5, 0.4864], ["C", 0.0, 0.8333, 0.4864], ["C", 0.0, 0.3333, 0.4864], ["Si", 0.1667, 0.6667, 0.4442], ["Si", 0.3333, 0.0, 0.4442], ["Si", 0.1667, 0.1667, 0.4442], ["Si", 0.3333, 0.5, 0.4442], ["Si", 0.5, 0.8333, 0.4442], ["Si", 0.5, 0.3333, 0.4442], ["Si", 0.6667, 0.6667, 0.4442], ["Si", 0.8333, 0.0, 0.4442], ["Si", 0.6667, 0.1667, 0.4442], ["Si", 0.8333, 0.5, 0.4442], ["Si", 0.0, 0.8333, 0.4442], ["Si", 0.0, 0.3333, 0.4442], ["C", 1.0, 0.5, 0.4302], ["C", 0.1667, 0.8333, 0.4302], ["C", 0.0, 0.0, 0.4302], ["C", 0.1667, 0.3333, 0.4302], ["C", 0.3333, 0.6667, 0.4302], ["C", 0.3333, 0.1667, 0.4302], ["C", 0.5, 0.5, 0.4302], ["C", 0.6667, 0.8333, 0.4302], ["C", 0.5, 1.0, 0.4302], ["C", 0.6667, 0.3333, 0.4302], ["C", 0.8333, 0.6667, 0.4302], ["C", 0.8333, 0.1667, 0.4302], ["Si", 1.0, 0.5, 0.3878], ["Si", 0.1667, 0.8333, 0.3878], ["Si", 0.0, 0.0, 0.3878], ["Si", 0.1667, 0.3333, 0.3878], ["Si", 0.3333, 0.6667, 0.3878], ["Si", 0.3333, 0.1667, 0.3878], ["Si", 0.5, 0.5, 0.3878], ["Si", 0.6667, 0.8333, 0.3878], ["Si", 0.5, 1.0, 0.3878], ["Si", 0.6667, 0.3333, 0.3878], ["Si", 0.8333, 0.6667, 0.3878], ["Si", 0.8333, 0.1667, 0.3878], ["C", 0.1667, 0.6667, 0.3737], ["C", 0.3333, 0.0, 0.3737], ["C", 0.1667, 0.1667, 0.3737], ["C", 0.3333, 0.5, 0.3737], ["C", 0.5, 0.8333, 0.3737], ["C", 0.5, 0.3333, 0.3737], ["C", 0.6667, 0.6667, 0.3737], ["C", 0.8333, 0.0, 0.3737], ["C", 0.6667, 0.1667, 0.3737], ["C", 0.8333, 0.5, 0.3737], ["C", 0.0, 0.8333, 0.3737], ["C", 0.0, 0.3333, 0.3737], ["H", 0.1667, 0.6667, 0.3498], ["H", 0.3333, 0.0, 0.3498], ["H", 0.1667, 0.1667, 0.3498], ["H", 0.3333, 0.5, 0.3498], ["H", 0.5, 0.8333, 0.3498], ["H", 0.5, 0.3333, 0.3498], ["H", 0.6667, 0.6667, 0.3498], ["H", 0.8333, 0.0, 0.3498], ["H", 0.6667, 0.1667, 0.3498], ["H", 0.8333, 0.5, 0.3498], ["H", 0.0, 0.8333, 0.3498], ["H", 0.0, 0.3333, 0.3498], ["Si", 0.9993, 0.5007, 0.0001], ["Si", 0.163, 0.83, 0.0001], ["Si", 0.997, 0.9979, 0.0002], ["Si", 0.1661, 0.3335, 0.0008], ["Si", 0.3312, 0.6664, 0.0005], ["Si", 0.3344, 0.1657, 0.9986], ["Si", 0.4991, 0.4993, 0.9989], ["Si", 0.6612, 0.8294, 0.9999], ["Si", 0.5003, 0.9986, 0.0001], ["Si", 0.6685, 0.3317, 0.0006], ["Si", 0.8325, 0.6647, 0.0005], ["Si", 0.8309, 0.162, 0.9987], ["C", 0.1654, 0.6658, 0.0146], ["C", 0.3318, 0.9977, 0.013], ["C", 0.1664, 0.1646, 0.0134], ["C", 0.3341, 0.5008, 0.014], ["C", 0.4985, 0.8323, 0.0143], ["C", 0.5002, 0.3327, 0.0131], ["C", 0.666, 0.6657, 0.0135], ["C", 0.83, 0.9971, 0.0136], ["C", 0.6664, 0.1646, 0.0139], ["C", 0.8323, 0.4992, 0.0145], ["C", 0.9986, 0.8321, 0.014], ["C", 0.9962, 0.3309, 0.0133], ["Si", 0.1665, 0.6665, 0.0565], ["Si", 0.3329, 0.9994, 0.0559], ["Si", 0.1668, 0.1661, 0.0559], ["Si", 0.3339, 0.5004, 0.0561], ["Si", 0.4997, 0.8332, 0.0564], ["Si", 0.4998, 0.3333, 0.0558], ["Si", 0.6664, 0.6665, 0.0561], ["Si", 0.8325, 0.9996, 0.0561], ["Si", 0.6669, 0.1662, 0.0562], ["Si", 0.8331, 0.4999, 0.0565], ["Si", 0.9997, 0.833, 0.0563], ["Si", 0.9986, 0.3326, 0.0559], ["C", 0.1667, 0.5, 0.0703], ["C", 0.3333, 0.8333, 0.0703], ["C", 0.1667, 1.0, 0.0703], ["C", 0.3333, 0.3333, 0.0703], ["C", 0.5, 0.6667, 0.0703], ["C", 0.5, 0.1667, 0.0703], ["C", 0.6667, 0.5, 0.0703], ["C", 0.8333, 0.8333, 0.0703], ["C", 0.6667, 1.0, 0.0703], ["C", 0.8333, 0.3333, 0.0703], ["C", 0.0, 0.6667, 0.0703], ["C", 0.0, 0.1667, 0.0703], ["Si", 0.1667, 0.5, 0.1127], ["Si", 0.3333, 0.8333, 0.1127], ["Si", 0.1667, 1.0, 0.1127], ["Si", 0.3333, 0.3333, 0.1127], ["Si", 0.5, 0.6667, 0.1127], ["Si", 0.5, 0.1667, 0.1127], ["Si", 0.6667, 0.5, 0.1127], ["Si", 0.8333, 0.8333, 0.1127], ["Si", 0.6667, 1.0, 0.1127], ["Si", 0.8333, 0.3333, 0.1127], ["Si", 0.0, 0.6667, 0.1127], ["Si", 0.0, 0.1667, 0.1127], ["C", 0.1667, 0.6667, 0.1268], ["C", 0.3333, 0.0, 0.1268], ["C", 0.1667, 0.1667, 0.1268], ["C", 0.3333, 0.5, 0.1268], ["C", 0.5, 0.8333, 0.1268], ["C", 0.5, 0.3333, 0.1268], ["C", 0.6667, 0.6667, 0.1268], ["C", 0.8333, 0.0, 0.1268], ["C", 0.6667, 0.1667, 0.1268], ["C", 0.8333, 0.5, 0.1268], ["C", 0.0, 0.8333, 0.1268], ["C", 0.0, 0.3333, 0.1268], ["Si", 0.1667, 0.6667, 0.169], ["Si", 0.3333, 0.0, 0.169], ["Si", 0.1667, 0.1667, 0.169], ["Si", 0.3333, 0.5, 0.169], ["Si", 0.5, 0.8333, 0.169], ["Si", 0.5, 0.3333, 0.169], ["Si", 0.6667, 0.6667, 0.169], ["Si", 0.8333, 0.0, 0.169], ["Si", 0.6667, 0.1667, 0.169], ["Si", 0.8333, 0.5, 0.169], ["Si", 0.0, 0.8333, 0.169], ["Si", 0.0, 0.3333, 0.169], ["C", 1.0, 0.5, 0.183], ["C", 0.1667, 0.8333, 0.183], ["C", 0.0, 0.0, 0.183], ["C", 0.1667, 0.3333, 0.183], ["C", 0.3333, 0.6667, 0.183], ["C", 0.3333, 0.1667, 0.183], ["C", 0.5, 0.5, 0.183], ["C", 0.6667, 0.8333, 0.183], ["C", 0.5, 1.0, 0.183], ["C", 0.6667, 0.3333, 0.183], ["C", 0.8333, 0.6667, 0.183], ["C", 0.8333, 0.1667, 0.183], ["Si", 1.0, 0.5, 0.2254], ["Si", 0.1667, 0.8333, 0.2254], ["Si", 0.0, 0.0, 0.2254], ["Si", 0.1667, 0.3333, 0.2254], ["Si", 0.3333, 0.6667, 0.2254], ["Si", 0.3333, 0.1667, 0.2254], ["Si", 0.5, 0.5, 0.2254], ["Si", 0.6667, 0.8333, 0.2254], ["Si", 0.5, 1.0, 0.2254], ["Si", 0.6667, 0.3333, 0.2254], ["Si", 0.8333, 0.6667, 0.2254], ["Si", 0.8333, 0.1667, 0.2254], ["C", 0.1667, 0.6667, 0.2395], ["C", 0.3333, 0.0, 0.2395], ["C", 0.1667, 0.1667, 0.2395], ["C", 0.3333, 0.5, 0.2395], ["C", 0.5, 0.8333, 0.2395], ["C", 0.5, 0.3333, 0.2395], ["C", 0.6667, 0.6667, 0.2395], ["C", 0.8333, 0.0, 0.2395], ["C", 0.6667, 0.1667, 0.2395], ["C", 0.8333, 0.5, 0.2395], ["C", 0.0, 0.8333, 0.2395], ["C", 0.0, 0.3333, 0.2395], ["H", 0.1667, 0.6667, 0.2634], ["H", 0.3333, 0.0, 0.2634], ["H", 0.1667, 0.1667, 0.2634], ["H", 0.3333, 0.5, 0.2634], ["H", 0.5, 0.8333, 0.2634], ["H", 0.5, 0.3333, 0.2634], ["H", 0.6667, 0.6667, 0.2634], ["H", 0.8333, 0.0, 0.2634], ["H", 0.6667, 0.1667, 0.2634], ["H", 0.8333, 0.5, 0.2634], ["H", 0.0, 0.8333, 0.2634], ["H", 0.0, 0.3333, 0.2634], ["O", 0.0048, 0.4239, 0.8578], ["O", 0.0116, 0.6814, 0.6959], ["O", 0.5159, 0.1789, 0.6973], ["O", 0.3189, 0.6708, 0.6505], ["Al", 0.0085, 0.8458, 0.6736], ["O", 0.5402, 0.8456, 0.8597], ["O", 0.8637, 0.9322, 0.807], ["O", 0.5008, 0.8426, 0.7501], ["Al", 0.7162, 0.9234, 0.7841], ["O", 0.4947, 0.0046, 0.6472], ["O", 0.8916, 0.5134, 0.7596], ["O", 0.4015, 0.2659, 0.7552], ["O", 0.9776, 0.9829, 0.9636], ["O", 0.2566, 0.2814, 0.8006], ["Al", 0.818, 0.4957, 0.9391], ["Ga", 0.1694, 0.5119, 0.7541], ["Ga", 0.4817, 0.1753, 0.7364], ["Ga", 0.1792, 0.1751, 0.6779], ["Ga", 0.5087, 0.3396, 0.6745], ["Al", 0.8619, 0.0175, 0.9369], ["Ga", 0.978, 0.9844, 0.7285], ["O", 0.3143, 0.7471, 0.8181], ["Al", 0.8281, 0.0017, 0.6728], ["O", 0.1788, 0.6896, 0.7497], ["Ga", 0.8449, 0.3349, 0.7406], ["O", 0.8434, 0.8488, 0.6941], ["O", 0.8225, 0.8342, 0.9214], ["O", 0.3436, 0.002, 0.7537], ["Ga", 0.2012, 0.6958, 0.677], ["O", 0.3322, 0.4894, 0.7474], ["Ga", 0.84, 0.2598, 0.8426], ["O", 0.0114, 0.1571, 0.9147], ["O", 0.8252, 0.6735, 0.8045], ["Al", 0.3891, 0.402, 0.7733], ["O", 0.8146, 0.1391, 0.9612], ["Ga", 0.2689, 0.1024, 0.7816], ["O", 0.3289, 0.6846, 0.9638], ["O", 0.1687, 0.34, 0.9656], ["O", 0.8221, 0.0943, 0.8639], ["Al", 0.6515, 0.6431, 0.8167], ["O", 0.5345, 0.6674, 0.7044], ["O", 0.0808, 0.093, 0.7639], ["Al", 0.5004, 0.839, 0.8211], ["O", 0.1874, 0.5122, 0.7005], ["O", 0.3505, 0.1652, 0.962], ["Al", 0.1675, 0.6656, 0.9403], ["O", 0.6407, 0.8163, 0.9625], ["O", 0.1226, 0.9984, 0.6996], ["O", 0.1573, 0.4659, 0.795], ["O", 0.7745, 0.3433, 0.8128], ["O", 0.3465, 0.342, 0.6957], ["O", 0.3118, 0.5251, 0.8507], ["Ga", 0.074, 0.2541, 0.7845], ["Ga", 0.3937, 0.4065, 0.8369], ["O", 0.3012, 0.3046, 0.9121], ["Ga", 0.9422, 0.0612, 0.8398], ["O", 0.5912, 0.7589, 0.8026], ["O", 0.0938, 0.069, 0.8571], ["O", 0.8335, 0.6596, 0.9627], ["Al", 0.6437, 0.0172, 0.8771], ["Al", 0.1747, 0.5533, 0.8294], ["O", 0.941, 0.2013, 0.8145], ["O", 0.4025, 0.2771, 0.8607], ["O", 0.3456, 0.8495, 0.7012], ["O", 0.5124, 0.0001, 0.9628], ["Al", 0.6201, 0.8413, 0.7236], ["Ga", 0.476, 0.332, 0.9312], ["O", 0.1507, 0.8211, 0.9625], ["O", 0.6235, 0.1525, 0.8573], ["Al", 0.346, 0.8475, 0.7412], ["O", 0.6806, 0.504, 0.6946], ["Ga", 0.1552, 0.1231, 0.8948], ["O", 0.6898, 0.3312, 0.9637], ["Al", 0.489, 0.8288, 0.9387], ["Al", 0.6508, 0.6633, 0.936], ["O", 0.3301, 0.829, 0.9216], ["Ga", 0.8857, 0.5364, 0.8018], ["Ga", 0.9909, 0.8312, 0.9363], ["O", 0.6591, 0.2148, 0.7548], ["O", 0.9903, 0.1496, 0.696], ["Ga", 0.6172, 0.1769, 0.7955], ["O", 0.0057, 0.3212, 0.7508], ["O", 0.6529, 0.0072, 0.9165], ["O", 0.1531, 0.5101, 0.9157], ["O", 0.515, 0.6925, 0.9148], ["O", 0.138, 0.9253, 0.8019], ["O", 0.8452, 0.1567, 0.6503], ["O", 0.5056, 0.1706, 0.9189], ["Ga", 0.0121, 0.3334, 0.6791], ["O", 0.0535, 0.6361, 0.824], ["O", 0.148, 0.8237, 0.6508], ["Ga", 0.1603, 0.3458, 0.9267], ["O", 0.308, 0.9492, 0.8583], ["O", 0.1473, 0.3152, 0.6515], ["O", 0.5254, 0.5115, 0.6502], ["O", 0.9645, 0.8159, 0.7511], ["O", 0.5105, 0.5064, 0.9622], ["O", 0.6708, 0.9817, 0.6967], ["Ga", 0.5176, 0.0091, 0.6855], ["Ga", 0.4799, 0.6574, 0.8748], ["O", 0.6929, 0.8367, 0.6496], ["O", 0.8137, 0.3438, 0.9163], ["Ga", 0.8329, 0.4908, 0.6754], ["O", 0.9992, 0.9917, 0.6491], ["O", 0.989, 0.6361, 0.9169], ["O", 0.5849, 0.5942, 0.8532], ["O", 0.6717, 0.3486, 0.6497], ["O", 0.0017, 0.5233, 0.9639], ["O", 0.6595, 0.5023, 0.9212], ["Ga", 0.9825, 0.4692, 0.8964], ["Al", 0.9585, 0.8556, 0.7894], ["O", 0.6274, 0.0093, 0.8027], ["Ga", 0.2026, 0.8355, 0.8282], ["Ga", 0.4397, 0.1368, 0.8504], ["Ga", 0.3343, 0.0031, 0.9329], ["O", 0.8487, 0.6786, 0.6505], ["O", 0.3354, 0.1892, 0.6505], ["Ga", 0.6735, 0.6677, 0.676], ["Ga", 0.0046, 0.6809, 0.7371], ["Al", 0.6713, 0.1756, 0.9371], ["O", 0.7783, 0.9227, 0.7479], ["Al", 0.3558, 0.5068, 0.7068], ["O", 0.1582, 0.9747, 0.9159], ["O", 0.9934, 0.492, 0.6513], ["O", 0.8706, 0.3643, 0.7002], ["O", 0.5197, 0.4804, 0.8008], ["O", 0.4394, 0.1414, 0.8073]]}, "definitions": "The barrier for holes is the channel's valence edge less the insulator's, and that for electrons is the insulator's conduction edge less the channel's. By our own rule, the glass's valence edge passes over one filled level for every 20 anions, which in oxides usually puts it 0.2 to 0.7 eV under the highest, and with nitrogen can put it further. Its conduction edge passes over up to as many empty levels that are spread over fewer than ten atoms.", "run_times": ["r²SCAN and HSE06 on the channel's crystal (8 atoms): 8 s on 16 vCPUs (Intel Xeon).", "melt, quench and vibrations of the glass with PET-MAD, 6 runs (125 atoms): 1,431 to 3,516 s each on 4 vCPUs (AMD EPYC, Intel Xeon).", "r²SCAN relaxation of the glass in the DFT code, 6 runs (125 atoms): 185 to 654 s each on 16 vCPUs (AMD EPYC, Intel Xeon).", "levels of the glass in the DFT code, once with HSE06 and twice with dielectric-dependent PBE0, 6 runs (125 atoms): 289 to 630 s each on 16 vCPUs (AMD EPYC, Intel Xeon).", "melt and quench of the insulator on the channel with PET-MAD, 10 runs (295 atoms): 761 to 2,225 s each on 16 vCPUs (AMD EPYC, Intel Xeon).", "r²SCAN relaxation of the stack in the DFT code, 10 runs (391 atoms): 231 to 528 s each on 16 vCPUs (Intel Xeon)."]}